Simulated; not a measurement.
{"formula": "SrCaIrGa", "space_group": "R3m", "property": "relaxed structure and formation energy", "method": {"name": "r²SCAN+rVV10", "program": "our DFT code", "known_error": "On layered crystals in our tests, it missed measured formation enthalpies by 0.08 eV per atom and volumes by 1.9% on average. Its competing phases and elements may have used any of our builds. Put on one zero, their energies agreed within 0.13 meV per atom in nine of ten, but about one magnetic run in fifty ended in another state."}, "notes": ["A learned potential took the relaxation's first steps, and DFT finished it. No distortion of lower symmetry was looked for, except any that an order of spins or orbitals brings, so the crystal may be unstable against one.", "The values with spin–orbit coupling rest on a further run, with no atom moved. All the others leave it out. In our tests on six compounds, our DFT code and VASP differed by 0.01 eV per atom on average in the coupling's effect on the formation energy.", "The hull is built from a list of measured and predicted phases of these elements, in the same method. Most of those were relaxed by a learned potential and then loosely by DFT, which in a few left the potential's cell as it was.", "In our tests the cohesive energies of 22 transition metals missed by 0.4 eV per atom on average, and a compound carries its elements' errors in proportion.", "The states at the Fermi level are averaged over about 0.1 eV.", "Our list of phases has no other structure of this formula, so none was compared."], "structure": {"cell": {"a": 4.262, "c": 23.01}, "sites": [["Sr", "3a", 0, 0, 0], ["Ca", "3a", 0, 0, 0.1719], ["Ir", "3a", 0, 0, 0.4244], ["Ga", "3a", 0, 0, 0.7586]], "relaxed_in": "r²SCAN+rVV10", "before_relaxation": {"source": "a calculated one from the Alexandria database", "space_group": "R3m", "cell": {"a": 4.326, "c": 22.868}, "sites": [["Sr", "3a", 0, 0, 0], ["Ca", "3a", 0, 0, 0.1717], ["Ir", "3a", 0, 0, 0.4246], ["Ga", "3a", 0, 0, 0.7585]]}}, "values": {"formation_energy_eV_per_atom": -0.475, "energy_above_hull_meV_per_atom": 43, "cohesive_energy_eV_per_atom": 4.17, "band_gap_eV": 0.0, "states_at_fermi_level_per_eV_per_atom": 0.64, "unenhanced_sommerfeld_coefficient_mJ_per_K2_per_mol_of_atoms": 1.51, "density_g_per_cm3": 5.36, "volume_Å3_per_atom": 30.16, "magnetic_order": "none", "formation_energy_with_spin_orbit_eV_per_atom": -0.462, "band_gap_with_spin_orbit_eV": 0.0, "states_at_fermi_level_with_spin_orbit_per_eV_per_atom": 0.61, "dimensions_of_bonding": 2, "is_polar": true, "nearest_neighbours_Å": {"Ir–Ga": 2.46, "Ca–Ga": 3.07, "Sr–Ir": 3.23}, "neighbours": {"Sr": "3 Ir at 3.23 Å and 3 Ga at 3.24 Å", "Ca": "3 Ga at 3.07 Å and 3 Ir at 3.08 Å", "Ir": "3 Ga at 2.46 Å, 3 Ca at 3.08 Å and 3 Sr at 3.23 Å", "Ga": "3 Ir at 2.46 Å, 3 Ca at 3.07 Å and 3 Sr at 3.24 Å"}, "shortest_distances_of_other_pairs_Å": {"Sr–Ca": 3.96}, "lowest_mixture_of_other_formulas": [{"formula": "Ca3Ir2Ga2", "space_group": "Pbcm", "share_of_atoms": 0.438, "formation_energy_eV_per_atom": -0.618, "structure_is_from": "Alexandria"}, {"formula": "Sr2IrGa", "space_group": "R3m", "share_of_atoms": 0.25, "formation_energy_eV_per_atom": -0.469, "structure_is_from": "OQMD"}, {"formula": "Ca3Ir2Ga3", "space_group": "Pnma", "share_of_atoms": 0.167, "formation_energy_eV_per_atom": -0.671, "structure_is_from": "the Materials Project"}, {"formula": "Sr6Ir", "space_group": "Pnma", "share_of_atoms": 0.146, "formation_energy_eV_per_atom": -0.128, "structure_is_from": "Alexandria"}], "energy_above_that_mixture_meV_per_atom": 43}, "notes_on_the_results": {"notes": ["The strongest bonds, judged by their lengths, form layers, and the shortest contact between those is Sr–Ca at 4.46 Å.", "The formation energy is relative to fcc Sr (ferromagnetic in r²SCAN+rVV10, unlike the real metal; the moments lower that metal by about 8 meV per Sr atom), fcc Ca, fcc Ir and α-Ga.", "No moments survive from a start with parallel spins. The first, coarse run had moments, which died in the relaxation."]}, "run_times": {"relaxation_and_ground_state": ["The learned potential PET-MAD, first guess at the structure, which DFT may not use (4 atoms): 11 s on 4 vCPUs (AMD EPYC).", "Our DFT code, r²SCAN+rVV10 single point, 3 runs (4 atoms): from 5 s (81 k-points, spin-polarised) to 9 s (256 k-points, spin-polarised, light settings) on 4 vCPUs (AMD EPYC), summing to 20 s.", "Our DFT code, r²SCAN+rVV10 relaxation, 3 runs (4 atoms): from 16 s to 19 s (both of those: 392 k-points, spin-polarised, 6 steps) on 16 vCPUs (AMD EPYC), summing to 52 s.", "Our DFT code, r²SCAN+rVV10 single point with band energies (4 atoms, 400 k-points, bands at 213 k-points): 16 s on 4 vCPUs (AMD EPYC).", "Our DFT code, r²SCAN+rVV10 single point with density of states (4 atoms, 1,323 k-points): 9 s on 16 vCPUs (AMD EPYC).", "Our DFT code, r²SCAN+rVV10+SOC single point with density of states (4 atoms, 1,323 k-points): 22 s on 16 vCPUs (AMD EPYC).", "Together these used 25 vCPU-minutes."]}}